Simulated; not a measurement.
{"formula": "BaAg2ZnF8", "space_group": "P-1", "property": "phonon spectrum", "method": {"name": "harmonic phonons by finite displacements in r²SCAN", "program": "The DFT code for the forces and phonopy 4.13 for the interpolation, with our own scripts for the force constants and sums", "known_error": "In our tests of r²SCAN on magnetic insulators, mostly with a U, the highest optical frequency at Γ, without any longitudinal shift, was typically 1% from the measured one and at worst 35% (17 crystals), and the entropy, which lacks the spins' part, up to 22% too low (4)."}, "notes": ["The force constants are from frozen waves at 8 distinct wavevectors, on a superlattice that is at least 9 Å across.", "The LO–TO splitting is from Born charges and ε∞ found by perturbation theory with PBEsol+U, on the crystal as relaxed in PBEsol+U, with a U of 5 eV on Ag, so the longitudinal modes and the highest frequency are less sure than the rest.", "The optical frequencies at Γ are without the shift of the longitudinal modes.", "On a superlattice under 10 Å across the displacements may be off by 5% or more, since it has few of the long waves on which they rest.", "The sums over the modes are given whether or not the crystal survives to each temperature, and leave out anharmonicity, thermal expansion and the spins' part.", "An instability between the calculated wavevectors could be missed, as could a weak one to a uniform strain.", "The Debye temperature is that of a Debye spectrum with the same mean frequency, and can lie far from the usual one, which rests on the sound waves.", "The dispersion's lines are in the reciprocal axes of the conventional cell, and run from Γ up to the wave that doubles the primitive cell. A point with * is interpolated, which is least sure for the lowest branches, and can make a real mode imaginary. At ζ = 0 the longitudinal modes have their shift for that direction. On a superlattice under 10 Å across, a low mode with * can be off by half or more, as one was in our test of HfVGe.", "Wavevectors q are in the reciprocal axes of the conventional cell.", "The remaining notes are on the crystal's structure and ground state.", "r²SCAN can choose the wrong magnetic order, or give one to a crystal that really has none."], "caution": "The crystal's structure or ground state is in some doubt; see the notes after the results.", "values": {"has_imaginary_modes": false, "highest_frequency_cm-1": 501, "optical_frequencies_at_gamma_cm-1": [63, 81, 86, 98, 104, 109, 111, 124, 125, 142, 147, 160, 176, 191, 195, 196, 199, 212, 233, 245, 259, 262, 270, 296, 307, 334, 355, 378, 382, 426, 435, 440, 477], "highest_longitudinal_frequency_at_gamma_cm-1": 496, "frequencies_at_zone_boundary_cm-1": {"q = (1/2, 1/2, 1/2)": [34, 60, 62, 72, 81, 84, 98, 107, 117, 121, 128, 130, 138, 150, 155, 168, 179, 189, 194, 205, 226, 233, 240, 243, 263, 294, 301, 319, 361, 373, 383, 389, 415, 421, 462, 464], "q = (0, 0, 1/2)": [37, 38, 45, 45, 62, 73, 93, 104, 122, 126, 130, 139, 144, 152, 153, 175, 182, 197, 199, 205, 207, 226, 240, 258, 271, 293, 305, 312, 327, 366, 375, 404, 428, 440, 464, 476], "q = (0, 1/2, 1/2)": [41, 53, 71, 80, 81, 83, 89, 96, 96, 131, 133, 139, 145, 147, 160, 168, 183, 186, 201, 208, 236, 243, 246, 251, 274, 274, 283, 302, 319, 331, 385, 405, 428, 447, 463, 490], "q = (1/2, 0, 0)": [42, 53, 54, 60, 80, 86, 89, 96, 110, 114, 124, 133, 151, 154, 160, 180, 189, 194, 201, 210, 215, 233, 239, 255, 262, 270, 284, 321, 327, 348, 405, 408, 424, 431, 451, 486], "q = (1/2, 1/2, 0)": [46, 51, 57, 62, 82, 86, 94, 99, 105, 114, 125, 137, 153, 155, 157, 181, 182, 187, 193, 214, 218, 232, 239, 252, 262, 267, 311, 322, 355, 375, 382, 384, 421, 428, 459, 462], "q = (0, 1/2, 0)": [47, 50, 61, 63, 70, 82, 84, 105, 113, 115, 138, 141, 142, 152, 158, 164, 181, 199, 200, 219, 221, 243, 247, 258, 270, 275, 280, 300, 309, 344, 401, 404, 419, 429, 467, 501], "q = (1/2, 0, 1/2)": [51, 56, 61, 70, 72, 76, 97, 100, 106, 115, 132, 140, 142, 153, 161, 178, 184, 200, 207, 210, 214, 218, 226, 244, 259, 287, 305, 317, 322, 340, 405, 416, 424, 432, 450, 484]}, "dispersion_cm-1": {"(ζ, 0, 0)": {"ζ = 0": [0, 0, 0, 65, 83, 86, 100, 104, 109, 111, 124, 132, 145, 147, 161, 189, 191, 195, 196, 199, 221, 233, 245, 259, 263, 272, 296, 318, 334, 355, 378, 426, 432, 435, 451, 477], "ζ = 1/4*": [33, 43, 58, 68, 76, 78, 84, 99, 103, 106, 125, 136, 154, 159, 168, 176, 188, 194, 200, 203, 213, 233, 243, 253, 265, 272, 302, 308, 322, 352, 402, 417, 426, 431, 450, 483], "ζ = 1/2": [42, 53, 54, 60, 80, 86, 89, 96, 110, 114, 124, 133, 151, 154, 160, 180, 189, 194, 201, 210, 215, 233, 239, 255, 262, 270, 284, 321, 327, 348, 405, 408, 424, 431, 451, 486]}, "(0, ζ, 0)": {"ζ = 0": [0, 0, 0, 63, 82, 86, 100, 104, 111, 111, 124, 126, 147, 147, 160, 177, 191, 195, 196, 211, 233, 233, 245, 259, 263, 272, 296, 308, 334, 361, 378, 387, 429, 435, 477, 489], "ζ = 1/4*": [31, 38, 58, 62, 75, 83, 87, 98, 109, 115, 125, 135, 145, 150, 164, 174, 189, 192, 202, 211, 229, 235, 248, 257, 270, 274, 287, 303, 318, 348, 397, 400, 424, 428, 471, 497], "ζ = 1/2": [47, 50, 61, 63, 70, 82, 84, 105, 113, 115, 138, 141, 142, 152, 158, 164, 181, 199, 200, 219, 221, 243, 247, 258, 270, 275, 280, 300, 309, 344, 401, 404, 419, 429, 467, 501]}, "(0, 0, ζ)": {"ζ = 0": [0, 0, 0, 63, 81, 86, 99, 104, 110, 111, 124, 129, 147, 155, 160, 179, 191, 196, 196, 201, 213, 233, 245, 259, 263, 296, 302, 309, 334, 360, 378, 405, 427, 435, 464, 477], "ζ = 1/4*": [19, 23, 38, 54, 71, 84, 90, 104, 116, 121, 127, 134, 145, 152, 159, 177, 188, 194, 200, 201, 210, 230, 242, 259, 267, 294, 304, 310, 331, 363, 377, 404, 428, 438, 464, 476], "ζ = 1/2": [37, 38, 45, 45, 62, 73, 93, 104, 122, 126, 130, 139, 144, 152, 153, 175, 182, 197, 199, 205, 207, 226, 240, 258, 271, 293, 305, 312, 327, 366, 375, 404, 428, 440, 464, 476]}}, "density_of_states": {"bin_width_cm-1": 40, "percent_of_modes": [2, 12, 14, 12, 12, 11, 9, 7, 4, 4, 8, 4, 2]}, "mean_frequency_cm-1": 218, "mean_frequency_by_element_cm-1": {"Ag": 145, "Ba": 100, "Zn": 178, "F": 256}, "debye_temperature_of_the_mean_frequency_K": 418, "widest_gap_cm-1": 0, "zero_point_energy_meV_per_atom": 40.5, "vibrational_free_energy_meV_per_atom": {"50 K": 40, "100 K": 36, "200 K": 20, "298 K": -7, "600 K": -129, "1000 K": -350}, "vibrational_entropy_J_per_K_mol_atoms": {"50 K": 3.5, "100 K": 10.1, "200 K": 21.6, "298 K": 30.1, "600 K": 46.4, "1000 K": 58.9}, "isochoric_heat_capacity_J_per_K_mol_atoms": {"50 K": 6.2, "100 K": 13.0, "200 K": 19.8, "298 K": 22.3, "600 K": 24.2, "1000 K": 24.7}, "isochoric_specific_heat_at_298_K_J_per_g_K": 0.469, "mean_on_site_force_constant_N_per_m": {"Ag": 220, "Ba": 105, "Zn": 150, "F": 89}, "rms_displacement_along_one_axis_at_298_K_Å": {"Ag": 0.114, "Ba": 0.111, "Zn": 0.104, "F": 0.138}, "rms_displacement_along_one_axis_at_0_K_Å": {"Ag": 0.042, "Ba": 0.04, "Zn": 0.044, "F": 0.069}, "rms_displacement_by_axis_at_298_K_Å": {"Ag": {"a": 0.12, "b": 0.104, "c": 0.119}, "Ba": {"a": 0.11, "b": 0.122, "c": 0.102}, "Zn": {"a": 0.116, "b": 0.1, "c": 0.096}, "F": {"a": 0.144, "b": 0.139, "c": 0.133}}}, "structure": {"cell": {"a": 4.574, "b": 5.212, "c": 7.721, "alpha": 84.26, "beta": 91.31, "gamma": 87.13}, "sites": [["Ag", "2i", 0.4709, 0.4885, 0.2841], ["Ba", "1a", 0, 0, 0], ["Zn", "1b", 0, 0, 0.5], ["F", "2i", 0.1296, 0.7657, 0.3152], ["F", "2i", 0.1587, 0.7692, 0.7221], ["F", "2i", 0.3369, 0.2309, 0.4859], ["F", "2i", 0.4532, 0.2685, 0.9402]], "relaxed_in": "r²SCAN", "starting_structure": "a calculated one from the Alexandria database"}, "ground_state": {"method": "r²SCAN", "program": "dft", "energy_above_hull_meV_per_atom": 62, "magnetic_order": "antiferromagnetic"}, "notes_on_the_results": {"notes": ["The zone's boundary is listed only where a wave doubles the cell. The softest mode there has 54% of its kinetic energy on Ag, 23% on F and 22% on Ba. Ag moves furthest.", "The spectrum has no gap wider than 6 cm⁻¹.", "The forces are those of its calculated antiferromagnetic order at 0 K.", "The remaining notes are on the crystal's structure and ground state.", "Without a U, the gap in r²SCAN of a compound with moments on an open d shell can be several times too narrow."]}, "run_times": {"this_property": ["r²SCAN single point, 180 runs (spin-polarised): from 9 s (24 atoms, 72 k-points) to 91 s (48 atoms, 36 k-points) on 16 vCPUs, summing to 1.9 h.", "PBEsol+U single point, 3 runs (24 atoms, spin-polarised): from 5 s (30 k-points) to 19 s (112 k-points) on 16 vCPUs, summing to 35 s.", "PBEsol+U single point, 2 runs (24 atoms, 16 k-points, spin-polarised, light settings): 25 to 30 s each on 4 vCPUs (Intel Xeon).", "PBEsol+U search for the lowest filling of the orbitals, 2 runs (24 atoms, 12 k-points, spin-polarised, light settings): 25 to 39 s each on 4 vCPUs (Intel Xeon).", "PBEsol+U relaxation (24 atoms, 30 k-points, spin-polarised, 5 steps): 10 s on 16 vCPUs (AMD EPYC).", "PBEsol+U single point with band energies, 2 runs (24 atoms, 112 k-points, spin-polarised): 66 s (bands at 15 k-points) and 76 s (bands at 108 k-points) on 16 vCPUs (Intel Xeon).", "PBEsol+U DFPT permittivity and Born charges with their ground state (24 atoms, 72 k-points, further k-points of its own for the field's response, spin-polarised): 3.6 min on 16 vCPUs (Intel Xeon).", "phonopy, phonon spectrum and thermal properties from given force constants (12 atoms): 4 s on 4 vCPUs (AMD EPYC).", "phonopy, phonon density of states from given force constants (12 atoms): 2 s on 4 vCPUs (AMD EPYC).", "phonopy, phonon dispersion from given force constants (12 atoms): 1 s on 4 vCPUs (AMD EPYC).", "Together these used 33 vCPU-hours."]}}